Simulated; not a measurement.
{"formula": "TiTa2Sb", "space_group": "Ama2", "property": "relaxed structure and formation energy", "method": {"name": "r²SCAN", "program": "dft", "known_error": "On compounds other than oxides and halides in our tests, it missed measured formation enthalpies by 0.06 eV per atom and volumes by 1.6% on average. Its competing phases and elements may have used any of our builds. Put on one zero, their energies agreed within 0.13 meV per atom in nine of ten, but about one magnetic run in fifty ended in another state."}, "notes": ["A learned potential took the relaxation's first steps, and DFT finished it. No distortion of lower symmetry was looked for, except any that an order of spins or orbitals brings, so the crystal may be unstable against one.", "The values with spin–orbit coupling rest on a further run, with no atom moved. All the others leave it out.", "The hull is built from a list of measured and predicted phases of these elements, in the same method. Most of those were relaxed by a learned potential and then loosely by DFT, which in a few left the potential's cell as it was.", "In our tests the cohesive energies of 22 transition metals missed by 0.4 eV per atom on average, and a compound carries its elements' errors in proportion.", "The states at the Fermi level are averaged over about 0.1 eV.", "A label such as Ta1 counts that element's sites, in the structure's order.", "The formation energy is relative to ω-Ti (lower in r²SCAN than its usual form), bcc Ta and rhombohedral Sb.", "Our list of phases has no other structure of this formula, so none was compared."], "values": {"formation_energy_eV_per_atom": -0.237, "energy_above_hull_meV_per_atom": 77, "cohesive_energy_eV_per_atom": 6.02, "band_gap_eV": 0.0, "states_at_fermi_level_per_eV_per_atom": 1.06, "unenhanced_sommerfeld_coefficient_mJ_per_K2_per_mol_of_atoms": 2.5, "density_g_per_cm3": 12.22, "volume_Å3_per_atom": 18.06, "magnetic_order": "none", "formation_energy_with_spin_orbit_eV_per_atom": -0.238, "band_gap_with_spin_orbit_eV": 0.0, "states_at_fermi_level_with_spin_orbit_per_eV_per_atom": 1.06, "dimensions_of_bonding": 3, "is_polar": true, "nearest_neighbours_Å": {"Ti–Ta": 2.61, "Ta–Ta": 2.64, "Ti–Sb": 2.89}, "neighbours": {"Ti": "8 Ta (2 at 2.61 to 2.62 and 6 at 3.15 to 3.30 Å), 4 Sb (1 at 2.89, 1 at 2.91 and 2 at 2.93 Å) and 2 Ti at 3.26 Å", "Ta1": "6 Ta (2 at 2.64, 2 at 3.14 and 2 at 3.24 Å), 4 Sb (2 at 2.92 and 2 at 2.94 Å) and 4 Ti (2 at 3.15 and 2 at 3.30 Å)", "Ta2": "4 Ti (1 at 2.61, 1 at 2.62 and 2 at 3.22 Å), 4 Sb (1 at 2.94, 1 at 2.96 and 2 at 2.97 Å) and 6 Ta (2 at 3.14, 2 at 3.21 and 2 at 3.24 Å)", "Sb": "4 Ti (1 at 2.89, 1 at 2.91 and 2 at 2.93 Å) and 8 Ta at 2.92 to 2.97 Å [icosahedron]"}, "lowest_mixture_of_other_formulas": [{"formula": "Ta7Sb", "space_group": "F4_132", "share_of_atoms": 0.571, "formation_energy_eV_per_atom": -0.125, "structure_is_from": "our own calculations"}, {"formula": "Ti10Sb7", "space_group": "P-31m", "share_of_atoms": 0.405, "formation_energy_eV_per_atom": -0.566, "structure_is_by_analogy": true}, {"formula": "TiSb", "space_group": "P6_3/mmc", "share_of_atoms": 0.024, "formation_energy_eV_per_atom": -0.567, "structure_is_from": "the Materials Project"}], "energy_above_that_mixture_meV_per_atom": 77}, "structure": {"cell": {"a": 5.282, "b": 7.379, "c": 7.412}, "sites": [["Ti", "4b", 0.25, 0.1293, 0], ["Ta", "4a", 0, 0, 0.3867], ["Ta", "4b", 0.25, 0.3768, 0.2509], ["Sb", "4b", 0.25, 0.2592, 0.6294]], "relaxed_in": "r²SCAN", "before_relaxation": {"source": "a calculated one from the Open Quantum Materials Database", "space_group": "Ama2", "cell": {"a": 5.306, "b": 7.403, "c": 7.427}, "sites": [["Ti", "4b", 0.25, 0.1293, 0], ["Ta", "4a", 0, 0, 0.388], ["Ta", "4b", 0.25, 0.3767, 0.2504], ["Sb", "4b", 0.25, 0.2604, 0.6298]]}}, "notes_on_the_results": {"notes": ["No lower state came from starting with parallel or opposed spins."]}, "run_times": {"relaxation_and_ground_state": ["The learned potential PET-MAD, first guess at the structure, which DFT may not use (8 atoms): 12 s on 4 vCPUs (AMD EPYC).", "r²SCAN single point, 11 runs (8 atoms): from 16 s (240 k-points, light settings) to 50 s (240 k-points, spin-polarised, light settings) on 4 vCPUs (Intel Xeon), summing to 5.8 min.", "r²SCAN single point, 7 runs (spin-polarised, light settings): from 11 s (16 atoms, 120 k-points) to 31 s (16 atoms, 128 k-points) on 16 vCPUs, summing to 2.0 min.", "r²SCAN relaxation (8 atoms, 250 k-points, 5 steps): 10 s on 16 vCPUs (AMD EPYC).", "r²SCAN single point with band energies (8 atoms, 320 k-points, bands at 260 k-points): 14 s on 16 vCPUs (Intel Xeon).", "r²SCAN single point with density of states (8 atoms, 128 k-points, 1,024-point k-mesh for the density of states): 32 s on 4 vCPUs (Intel Xeon).", "r²SCAN+SOC single point with density of states (8 atoms, 128 k-points, 1,024-point k-mesh for the density of states): 30 s on 16 vCPUs (AMD EPYC).", "Together these used 72 vCPU-minutes."]}}